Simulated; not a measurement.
{"formula": "K2NaRhBr6", "space_group": "P2_1/c", "property": "electric field gradients and quadrupole couplings", "method": {"name": "r²SCAN+rVV10", "program": "dft", "known_error": "In our tests on 74 crystals, 83 quadrupole couplings of various elements lay typically 10% from the measured ones, and within 25% four times in five, though small ones can be far off."}, "notes": ["The gradients are for atoms at rest. Vzz is the tensor's principal value of largest size. A coupling is the size of eQVzz/h, for the isotope's tabulated quadrupole moment Q (Stone, IAEA, INDC(NDS)-0833, 2021). A site's number counts its element's sites in the structure's order.", "The remaining notes are on the crystal's structure and ground state.", "In our tests on compounds of Rh, Ir, Pd, Pt or Au with oxygen or a halogen, the gap in r²SCAN+rVV10 was typically 30 to 50% narrower than HSE06's, which may itself be too wide."], "structure": {"cell": {"a": 7.248, "b": 7.514, "c": 12.759, "beta": 124.78}, "sites": [["K", "4e", 0.2771, 0.0765, 0.7519], ["Na", "2a", 0, 0, 0], ["Rh", "2d", 0.5, 0, 0.5], ["Br", "4e", 0.1853, 0.0024, 0.2684], ["Br", "4e", 0.2573, 0.6785, 0.0426], ["Br", "4e", 0.3614, 0.217, 0.0362]], "relaxed_in": "r²SCAN+rVV10", "starting_structure": "a calculated one from the Alexandria database"}, "values": {"sites": {"K": {"Vzz_1e21_V_per_m2": -0.7, "asymmetry": 0.33, "isotope": "39K", "quadrupole_coupling_size_MHz": 1.02, "highest_NQR_line_MHz": 0.521}, "Na": {"Vzz_1e21_V_per_m2": -0.086, "asymmetry": 0.71, "isotope": "23Na", "quadrupole_coupling_size_MHz": 0.215, "highest_NQR_line_MHz": 0.116}, "Rh": {"Vzz_1e21_V_per_m2": 0.64, "asymmetry": 0.6}, "Br1": {"Vzz_1e21_V_per_m2": 39.9, "asymmetry": 0.09, "Vzz_axis": "towards a neighbouring Rh", "isotope": "79Br", "quadrupole_coupling_size_MHz": 297, "highest_NQR_line_MHz": 149}, "Br2": {"Vzz_1e21_V_per_m2": 39.2, "asymmetry": 0.01, "Vzz_axis": "towards a neighbouring Rh", "isotope": "79Br", "quadrupole_coupling_size_MHz": 293, "highest_NQR_line_MHz": 146}, "Br3": {"Vzz_1e21_V_per_m2": 39.7, "asymmetry": 0.03, "Vzz_axis": "towards a neighbouring Rh", "isotope": "79Br", "quadrupole_coupling_size_MHz": 296, "highest_NQR_line_MHz": 148}}}, "ground_state": {"method": "r²SCAN+rVV10", "program": "dft", "energy_above_hull_meV_per_atom": 24, "magnetic_order": "none"}, "notes_on_the_results": {"notes": ["By Löwdin's projections, Br1's p orbital along the axis of Vzz holds 1.60 electrons, and the two across it 1.95 each on average; Br2's p orbital along the axis of Vzz holds 1.60 electrons, and the two across it 1.95 each on average; Br3's p orbital along the axis of Vzz holds 1.60 electrons, and the two across it 1.95 each on average. These counts move charge from anions to cations, so they compare only between sites with like neighbours, and to about 0.03 electron. In our tests such counts followed large changes of a gradient, but not always those of about 10%."]}, "run_times": {"this_property": ["r²SCAN+rVV10 single point with electric field gradients (20 atoms, 72 k-points): 18 s on 16 vCPUs (Intel Xeon).", "r²SCAN+rVV10 single point (20 atoms, 72 k-points): 8 s on 16 vCPUs (AMD EPYC).", "Together these used 6.9 vCPU-minutes."]}}